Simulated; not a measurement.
{"formula": "V2SiO4", "space_group": "Fd-3m", "property": "phonon spectrum", "method": {"name": "harmonic phonons by finite displacements in r²SCAN+U", "program": "The DFT code for the forces and phonopy 4.13 for the interpolation, with our own scripts for the force constants and sums", "known_error": "In our tests of r²SCAN on magnetic insulators, mostly with a U, the highest optical frequency at Γ, without any longitudinal shift, was typically 1% from the measured one and at worst 35% (17 crystals), and the entropy, which lacks the spins' part, up to 22% too low (4)."}, "notes": ["The force constants are from frozen waves at 4 distinct wavevectors, on a superlattice that is at least 11 Å across.", "Its magnetic state has less symmetry than its space group, as has any distortion that comes with it, which can split modes, and where it makes two kinds of one named point, the softer is listed.", "The LO–TO splitting is from Born charges and ε∞ found by perturbation theory with PBEsol+U, on the crystal as relaxed in PBEsol+U, with a U of 2.4 eV on V, so the longitudinal modes and the highest frequency are less sure than the rest.", "The optical frequencies at Γ are without the shift of the longitudinal modes.", "The sums over the modes are given whether or not the crystal survives to each temperature, and leave out anharmonicity, thermal expansion and the spins' part.", "An instability between the calculated wavevectors could be missed, as could a weak one to a uniform strain.", "The Debye temperature is that of a Debye spectrum with the same mean frequency, and can lie far from the usual one, which rests on the sound waves.", "The dispersion's lines are in the reciprocal axes of the conventional cell, and run from Γ up to the wave that doubles the primitive cell. A point with * is interpolated, which is least sure for the lowest branches, and can make a real mode imaginary. At ζ = 0 the longitudinal modes have their shift for that direction. The moments make some equivalent directions unlike. Each line is only one of those, and its indices don't say which.", "The remaining notes are on the crystal's structure and ground state.", "In our tests on oxides, the gap in r²SCAN with a U missed measured ones by 0.5 eV on average, and was about as often too wide as too narrow.", "r²SCAN+U can choose the wrong magnetic order, or give one to a crystal that really has none."], "caution": "The crystal's structure or ground state is in some doubt; see the notes after the results.", "structure": {"origin_choice": 2, "cell": {"a": 8.24}, "sites": [["V", "16c", 0, 0, 0], ["Si", "8b", 0.375, 0.375, 0.375], ["O", "32e", 0.2596, 0.2596, 0.2596]], "relaxed_in": "r²SCAN+U (U = 1 eV on V)", "starting_structure": "a calculated one from the Materials Project"}, "values": {"has_imaginary_modes": false, "highest_frequency_cm-1": 944, "optical_frequencies_at_gamma_cm-1": [208, 208, 210, 212, 257, 257, 265, 293, 308, 308, 309, 317, 344, 346, 346, 390, 400, 402, 402, 402, 405, 409, 409, 480, 482, 523, 523, 526, 568, 568, 569, 820, 834, 834, 836, 853, 859, 859, 863], "highest_longitudinal_frequency_at_gamma_cm-1": 933, "frequencies_at_zone_boundary_cm-1": {"X": [144, 159, 181, 181, 218, 218, 226, 250, 265, 265, 276, 276, 291, 316, 322, 322, 352, 362, 362, 385, 394, 411, 414, 416, 453, 453, 475, 475, 489, 502, 542, 542, 568, 594, 837, 837, 837, 842, 854, 854, 891, 891], "L": [150, 152, 166, 171, 196, 197, 220, 220, 234, 250, 266, 279, 328, 330, 343, 364, 378, 379, 381, 386, 387, 389, 395, 396, 439, 441, 478, 479, 492, 496, 554, 567, 575, 580, 827, 834, 843, 845, 851, 852, 855, 944]}, "dispersion_cm-1": {"(ζ, 0, 0)": {"ζ = 0": [0, 0, 0, 208, 208, 210, 212, 257, 258, 265, 293, 308, 309, 310, 317, 344, 346, 346, 390, 400, 402, 402, 405, 407, 409, 447, 480, 482, 523, 526, 543, 568, 569, 569, 820, 834, 836, 853, 859, 859, 863, 932], "ζ = 1/2*": [90, 92, 171, 199, 204, 210, 213, 227, 240, 266, 271, 299, 308, 310, 347, 359, 361, 373, 375, 388, 390, 398, 406, 408, 433, 438, 471, 488, 497, 504, 538, 557, 577, 588, 824, 843, 846, 850, 853, 854, 860, 925], "ζ = 1": [147, 160, 162, 180, 212, 229, 231, 246, 247, 264, 290, 305, 307, 309, 317, 343, 357, 357, 364, 376, 394, 400, 409, 412, 454, 455, 473, 475, 494, 501, 529, 547, 577, 589, 837, 838, 840, 843, 854, 855, 888, 889]}, "(ζ, ζ, 0)": {"ζ = 0": [0, 0, 0, 208, 208, 210, 212, 257, 258, 265, 293, 308, 309, 310, 317, 344, 346, 346, 390, 400, 402, 402, 405, 407, 409, 447, 480, 482, 523, 526, 543, 568, 569, 569, 820, 834, 836, 853, 859, 859, 863, 932], "ζ = 1/2*": [125, 147, 189, 195, 200, 205, 207, 224, 233, 243, 262, 287, 319, 331, 345, 355, 372, 376, 378, 381, 390, 394, 398, 401, 435, 451, 475, 480, 488, 506, 545, 566, 572, 581, 825, 835, 841, 842, 854, 856, 870, 930], "ζ = 1": [144, 159, 181, 181, 218, 218, 226, 250, 265, 265, 276, 276, 291, 316, 322, 322, 352, 362, 362, 385, 394, 411, 414, 416, 453, 453, 475, 475, 489, 502, 542, 542, 568, 594, 837, 837, 837, 842, 854, 854, 891, 891]}, "(ζ, ζ, ζ)": {"ζ = 0": [0, 0, 0, 208, 208, 210, 213, 257, 258, 265, 293, 308, 309, 309, 317, 344, 346, 346, 394, 400, 402, 402, 405, 407, 409, 444, 480, 482, 523, 525, 545, 568, 569, 569, 820, 834, 835, 853, 859, 859, 863, 932], "ζ = 1/4*": [87, 88, 141, 198, 203, 209, 218, 235, 241, 254, 256, 273, 327, 335, 352, 355, 362, 365, 380, 384, 396, 399, 403, 408, 426, 429, 478, 481, 507, 510, 544, 568, 573, 583, 823, 838, 839, 847, 854, 856, 858, 938], "ζ = 1/2": [150, 152, 166, 171, 196, 197, 220, 220, 234, 250, 266, 279, 328, 330, 343, 364, 378, 379, 381, 386, 387, 389, 395, 396, 439, 441, 478, 479, 492, 496, 554, 567, 575, 580, 827, 834, 843, 845, 851, 852, 855, 944]}}, "density_of_states": {"bin_width_cm-1": 50, "percent_of_modes": [0, 1, 3, 6, 12, 6, 7, 17, 7, 9, 4, 7, 0, 0, 0, 0, 9, 7, 2]}, "mean_frequency_cm-1": 450, "mean_frequency_by_element_cm-1": {"V": 269, "Si": 573, "O": 510}, "debye_temperature_of_the_mean_frequency_K": 863, "widest_gap_cm-1": 226, "branch_groups": [{"branches": 34, "range_cm-1": [0, 594], "kinetic_energy_percent": {"O": 54, "V": 35, "Si": 10}}, {"branches": 8, "range_cm-1": [820, 944], "kinetic_energy_percent": {"O": 69, "Si": 31}}], "zero_point_energy_meV_per_atom": 83.7, "vibrational_free_energy_meV_per_atom": {"50 K": 84, "100 K": 83, "200 K": 78, "298 K": 67, "600 K": 0, "1000 K": -141}, "vibrational_entropy_J_per_K_mol_atoms": {"50 K": 0.3, "100 K": 2.0, "200 K": 7.9, "298 K": 13.8, "600 K": 27.8, "1000 K": 39.6}, "isochoric_heat_capacity_J_per_K_mol_atoms": {"50 K": 0.9, "100 K": 4.8, "200 K": 12.5, "298 K": 17.0, "600 K": 22.3, "1000 K": 23.9}, "isochoric_specific_heat_at_298_K_J_per_g_K": 0.615, "mean_on_site_force_constant_N_per_m": {"V": 247, "Si": 660, "O": 287}, "rms_displacement_along_one_axis_at_298_K_Å": {"V": 0.058, "Si": 0.053, "O": 0.066}, "rms_displacement_along_one_axis_at_0_K_Å": {"V": 0.038, "Si": 0.038, "O": 0.05}}, "ground_state": {"method": "r²SCAN+U", "program": "dft", "energy_above_hull_meV_per_atom": 0, "magnetic_order": "antiferromagnetic"}, "notes_on_the_results": {"notes": ["The zone's boundary is listed only where a wave doubles the cell. The softest mode there has 70% of its kinetic energy on V and 27% on O, and moves the atoms mostly across the wavevector. V moves furthest.", "The forces are those of its calculated antiferromagnetic order at 0 K.", "The remaining notes are on the crystal's structure and ground state.", "The crystal's relaxation began in space group Imma with 14 atoms in the primitive cell, and ended within 0.03 Å of the higher symmetry of space group Fd-3m.", "In its magnetic order, a distortion shifts atoms by up to 0.04 Å, which is averaged out in the structure that is given."]}, "run_times": {"this_property": ["r²SCAN+U single point, 51 runs (spin-polarised): from 15 s (28 atoms, 108 k-points) to 90 s (56 atoms, 54 k-points) on 16 vCPUs, summing to 49 min.", "PBEsol+U single point, 2 runs (28 atoms, spin-polarised): 16 s (36 k-points) and 27 s (150 k-points) on 4 vCPUs (AMD EPYC).", "PBEsol+U relaxation (28 atoms, 36 k-points, spin-polarised, 8 steps): 27 s on 16 vCPUs (AMD EPYC).", "PBEsol+U single point with band energies, 3 runs (28 atoms, 150 k-points, spin-polarised): from 22 s (bands at 23 k-points) to 36 s (bands at 65 k-points) on 16 vCPUs, summing to 81 s.", "PBEsol+U DFPT permittivity and Born charges with their ground state (28 atoms, 64 k-points, 64-point k-mesh for the field's response in a reduced basis, spin-polarised): 4.3 min on 16 vCPUs (AMD EPYC).", "phonopy, phonon spectrum and thermal properties from given force constants (14 atoms): 5 s on 4 vCPUs (AMD EPYC).", "phonopy, phonon density of states from given force constants (14 atoms): 3 s on 4 vCPUs (AMD EPYC).", "phonopy, phonon dispersion from given force constants (14 atoms): 2 s on 4 vCPUs (AMD EPYC).", "Together these used 15 vCPU-hours."]}}